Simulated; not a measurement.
{"formula": "NbBr5", "space_group": "P-1", "property": "the gap in a hybrid made for molecules, with unscreened exchange at long range", "method": {"name": "a long-range corrected hybrid, starting from the crystal as relaxed in r²SCAN+rVV10", "program": "dft", "settings": {"hybrid": "LC-wPBE"}, "run_in": "LC-ωPBE", "as_run": ["The DFT code calculated the crystal as relaxed in r²SCAN+rVV10, with no atom moved, in LC-ωPBE, which has no exact exchange at short range and 100% at long range, on PBE."], "in_general": "CAM-B3LYP (Yanai et al., 2004) and LC-ωPBE (Vydrov and Scuseria, 2006) lack a crystal's screening. Spin–orbit coupling and zero-point motion are left out. Allowing for those, in our tests CAM-B3LYP's gaps were 1 to 3 eV too wide in semiconductors and main-group oxides, and LC-ωPBE's 4 to 5, reaching 5 and 7 with partly filled d shells. CAM-B3LYP was within about 1 eV in alkali halides and alkaline-earth fluorides. The DFT code gives the levels and the moments. Our own scripts find the band edges, taking levels between the k-mesh's points from a like hybrid of shorter range."}, "notes": ["The DFT code calculated the crystal as relaxed in r²SCAN+rVV10, with no atom moved, in LC-ωPBE, which has no exact exchange at short range and 100% at long range, on PBE."], "values": {"band_gap_by_LC-ωPBE_in_eV": 7.22}, "structure": {"cell": {"a": 6.485, "b": 7.067, "c": 9.614, "alpha": 108.93, "beta": 90.89, "gamma": 116.15}, "sites": [["Nb", "2i", 0.1073, 0.2225, 0.2236], ["Br", "2i", 0.0763, 0.8139, 0.5621], ["Br", "2i", 0.1236, 0.6156, 0.8516], ["Br", "2i", 0.2479, 0.1873, 0.9547], ["Br", "2i", 0.3105, 0.0051, 0.2484], ["Br", "2i", 0.4559, 0.5861, 0.3348]], "relaxed_in": "r²SCAN+rVV10", "starting_structure": "a measured one from the Crystallography Open Database"}, "notes_on_the_results": {"notes": ["Band gap (LC-ωPBE): 7.22 eV, indirect, from Γ to a point near k = (0.28, 0.19, −0.35). The least direct gap is 7.35 eV, at Γ. r²SCAN+rVV10's own gap is 1.75 eV, from a point near k = (0.14, −0.15, 0.04) to a point near k = (0.28, 0.19, −0.35), and its least direct gap is 1.83 eV. Here k is in the reciprocal axes of the conventional cell."]}, "run_times": {"this_calculation": ["LC-ωPBE single point (12 atoms, 32 k-points): 67 s on 32 vCPUs (Intel Xeon).", "The DFT code, double-range-separated hybrid single point with band energies (12 atoms, 32 k-points, bands at 4 k-points): 2.3 min on 32 vCPUs (Intel Xeon).", "Together these used 1.8 vCPU-hours."]}}